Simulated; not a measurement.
{"formula": "Cs2KInH6", "space_group": "Fm-3m", "property": "refractive index and optical absorption", "method": {"name": "r²SCAN by independent particles, moved to HSE06's gap, without excitons, local fields, phonons or spin–orbit coupling", "program": "dft", "known_error": "In our tests on 54 crystals with direct gaps over 1.2 eV, it missed the refractive index measured below the gap by 3% on average, while Abbe numbers were about a quarter too high, and absorption near the edge was often only half the measured."}, "notes": ["The onsets share the error of HSE06's gap. In our tests on 150 semiconductors to which it gave 1 to 4 eV, HSE06 missed the measured gap by 0.3 eV on average, and was up to about 1 eV too narrow in ionic ones.", "The remaining notes are on the crystal's structure and ground state.", "The gap in r²SCAN is typically 20 to 30% too narrow, by our tests."], "structure": {"cell": {"a": 9.163}, "sites": [["Cs", "8c", 0.25, 0.25, 0.25], ["K", "4a", 0, 0, 0], ["In", "4b", 0.5, 0.5, 0.5], ["H", "24e", 0.2859, 0, 0]], "relaxed_in": "r²SCAN", "starting_structure": "a calculated one from the Alexandria database"}, "values": {"refractive_index_at_long_wavelengths": 1.83, "electronic_permittivity": 3.37, "refractive_index_at_589_nm": 1.89, "abbe_number": 20, "onset_of_direct_absorption_at_1_per_μm_eV": 4.25, "onset_above_band_gap_eV": 1.25, "onset_of_direct_absorption_at_10_per_μm_eV": 4.91, "direct_absorption_at_589_nm_per_μm": 0, "efficiency_of_an_ideal_solar_cell_0.5_μm_thick_by_direct_absorption_percent": 0.3}, "ground_state": {"method": "r²SCAN", "program": "dft", "energy_above_hull_meV_per_atom": 0, "magnetic_order": "none"}, "notes_on_the_results": {"notes": ["Every transition is moved up by 0.50 eV, which makes the least direct gap 3.36 eV, as in HSE06. The band gap in HSE06 is 3.00 eV, and without phonons nothing is absorbed between the two.", "The transition across r²SCAN's least direct gap, at Γ, is forbidden or nearly so: its Kane energy 2|p|²/m is under 0.01 eV. The first transition at that point whose mean Kane energy is 1 eV or more lies 2.02 eV higher.", "Direct absorption that is under 1 per μm, but can still matter in a thick piece, begins at the least direct gap of 3.36 eV.", "Up to 10 eV, the mean ε₂, smoothed by 0.1 eV, has peaks of 5.5 at 5.8 eV, 6.0 at 6.8 eV, 3.5 at 7.6 eV and 3.0 at 8.2 eV.", "Sunlight (AM1.5G) offers 1.9 mA/cm² above the band gap of 3.00 eV, of which a film 500 nm thick on a mirror, with no reflection at its front, absorbs 0.1 by direct transitions. With only the radiative loss of a perfect absorber with that gap, a film's efficiency would be 0.3%. With so indirect a gap a real film also absorbs with a phonon's help, as silicon does, and could be far more efficient."]}, "run_times": {"this_property": ["HSE06 single point (10 atoms, 4×4×4 k-mesh): 9 s on 16 vCPUs (Intel Xeon).", "r²SCAN single point with independent-particle optics (10 atoms, 5×5×5 k-mesh, 61 bands, k·p interpolation between the k-points): 28 s on 4 vCPUs (Intel Xeon).", "r²SCAN single point with independent-particle optics (10 atoms, 5×5×5 k-mesh, 1 k-point for the optics, 19 empty bands): 9 s on 4 vCPUs (Intel Xeon).", "Together these used 4.9 vCPU-minutes."]}}